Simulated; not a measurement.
{"formula": "ZrCo2RuB", "space_group": "P4/mmm", "property": "optical response and colour of a metal", "method": {"name": "r²SCAN", "program": "dft", "known_error": "In our tests on 21 metals, its reflectance near 633 nm missed the measured one by 4 percentage points in the median, but by 19 to 28 in copper, TiN and AuAl₂, and in an earlier test by 38 in VN."}, "notes": ["The spectrum is that of independent particles, without local fields or spin–orbit coupling. The free electrons' damping isn't calculated, but taken as 0.1 eV. The transitions between bands are smeared by 0.1 eV, and their lifetimes, which would smooth peaks and dips, are left out.", "A reflectance is a flat surface's at normal incidence, and the colour is that of its mirror reflection in daylight. They and ε are means over polarisations. The film is free-standing and has that mean ε, and the sunlight is AM1.5G. The sphere is far smaller than the wavelength, and a value for a range is a mean over photon energy.", "These are the figures of the magnetic order that is given, and can change much with that order. The plasma energy and colour can be far off if the moments are false.", "The lowest plasmon is taken as the first energy at which ε₁ rises through zero with an ε₂ under 2, or under 5 if that zero is sharp. The strongest peak of energy loss can lie far higher. Over 8 eV ε₁ often grazes zero, so the plasmon can be many eV wide, and another zero could have counted. Its energy hasn't been tested against measurement.", "The remaining notes are on the crystal's structure and ground state.", "r²SCAN puts the magnetic metals Cr, Fe and Co too low in energy beside many of their compounds, so one that has been made can seem unstable, most of all where that element is among its competing phases.", "r²SCAN can give a metal moments that are too large, or that the real one lacks, and can choose the wrong order."], "values": {"unscreened_plasma_energy_of_free_electrons_eV": 2.66, "least_unscreened_plasma_energy_over_polarisations_eV": 2.16, "polarisation_of_plasmon_and_onset": "across c", "lowest_plasmon_eV": 14.79, "interband_onset_eV": null, "reflectance_percent": {"450 nm": 55, "550 nm": 54, "633 nm": 51, "650 nm": 51}, "permittivity_at_633_nm": {"ε1": 19, "ε2": 23}, "interband_ε2": {"0.5 eV": 26, "0.75 eV": 22, "1 eV": 23, "1.25 eV": 20, "1.5 eV": 21, "2 eV": 24, "3 eV": 23, "5 eV": 12}, "colour_CIELAB": {"L*": 78, "a*": -1, "b*": -1, "C*": 2}, "sunlight_absorbed_by_an_opaque_piece_percent": 48, "daylight_through_a_10_nm_film_percent": 15, "width_of_hyperbolic_range_eV": 0.0, "absorption_of_a_small_sphere_in_water_um2_per_um3": {"400 to 700 nm": 8.3, "700 to 1350 nm": 3.3}, "mean_interband_ε2_from_800_to_2500_nm": 22}, "structure": {"cell": {"a": 3.9, "c": 4.066}, "sites": [["Zr", "1a", 0, 0, 0], ["Co", "2e", 0, 0.5, 0.5], ["Ru", "1c", 0.5, 0.5, 0], ["B", "1d", 0.5, 0.5, 0.5]], "relaxed_in": "r²SCAN", "starting_structure": "a calculated one from the Alexandria database"}, "ground_state": {"method": "r²SCAN", "program": "dft", "energy_above_hull_meV_per_atom": 116, "magnetic_order": "antiferromagnetic"}, "notes_on_the_results": {"notes": ["The free electrons' plasma energy is 2.66 eV (2.9 across c and 2.2 along c). The plasmon is given for light polarised across c, where the crystal conducts best. That polarisation's ε₁ first rises through zero at 0.59 eV, but with an ε₂ of 22 that is too damped to count as a plasmon. The lowest zero that is sharp, or has little loss, is the plasmon at 14.79 eV.", "Up to 8 eV, the mean ε₂ of the transitions between bands has a local peak of 28 at 2.4 eV. For light polarised across c, the ε₂ of the transitions between bands is already over 1 at 0.3 eV, the lowest energy that is looked at, so no onset is given. A clear window, in which it stays under 1 just above the plasmon, is looked for only where the plasmon lies under 5 eV.", "At 633 nm, depending on the polarisation, it reflects 53% across c and 48% along c, a contrast of 5 points.", "The absorption of a small sphere of it in water has no strong, clear peak between 0.5 and 5 eV, but rises to 46 μm² per μm³ by 5 eV. The sphere's plasmon needs ε₁ near −3.5 and a small ε₂.", "From 0.3 eV, the lowest energy that is looked at, to 0.58 eV, ε₁ is negative for one polarisation and positive for another, and that is the widest of several such stretches. But to count as hyperbolic it has to be larger in size than ε₂ in both, and no such range is 0.05 eV wide. Within that stretch it comes nearest at 0.34 eV, where ε is −44 + 50i across c and 21 + 57i along c."]}, "run_times": {"this_property": ["r²SCAN single point with independent-particle optics (10 atoms, 726 k-points, 363-point k-mesh for the optics, 147 bands, k·p interpolation between the k-points, spin-polarised): 3.2 min on 4 vCPUs (AMD EPYC)."]}}